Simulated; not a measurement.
{"formula": "Pd8Ge2P", "space_group": "C2/m", "property": "electric field gradients and quadrupole couplings", "method": {"name": "r²SCAN", "program": "dft", "known_error": "In our tests on 74 crystals, 83 quadrupole couplings of various elements lay typically 10% from the measured ones, and within 25% four times in five, though small ones can be far off."}, "notes": ["The gradients are for atoms at rest. Vzz is the tensor's principal value of largest size. A coupling is the size of eQVzz/h, for the isotope's tabulated quadrupole moment Q (Stone, IAEA, INDC(NDS)-0833, 2021). A site's number counts its element's sites in the structure's order."], "caution": "Some of these results are doubtful; see the notes after them.", "structure": {"cell": {"a": 14.897, "b": 4.111, "c": 5.59, "beta": 107.29}, "sites": [["Pd", "4i", 0.0925, 0, 0.4296], ["Pd", "4i", 0.1569, 0, 0.9647], ["Pd", "4i", 0.2908, 0, 0.6939], ["Pd", "4i", 0.4741, 0, 0.2165], ["Ge", "4i", 0.3197, 0, 0.2934], ["P", "2a", 0, 0, 0]], "relaxed_in": "r²SCAN", "starting_structure": "a calculated one from the Alexandria database"}, "values": {"sites": {"Pd1": {"Vzz_1e21_V_per_m2": null}, "Pd2": {"Vzz_1e21_V_per_m2": null}, "Pd3": {"Vzz_1e21_V_per_m2": null}, "Pd4": {"Vzz_1e21_V_per_m2": null}, "Ge": {"Vzz_1e21_V_per_m2": -3.24, "asymmetry": 0.65, "Vzz_axis": "at 24° to its shortest bond (to Pd)", "isotope": "73Ge", "quadrupole_coupling_size_MHz": 15.4, "highest_NQR_line_MHz": 2.47}, "P": {"Vzz_1e21_V_per_m2": 1.31, "asymmetry": 0.16}}}, "ground_state": {"method": "r²SCAN", "program": "dft", "energy_above_hull_meV_per_atom": 19, "magnetic_order": "none"}, "notes_on_the_results": {"notes": ["In 10²¹ V/m², Vzz comes out as −4.05 (asymmetry 0.97) at Pd1, +2.33 (asymmetry 0.01) at Pd2, +3.47 (asymmetry 0.02) at Pd3 and +5.14 (asymmetry 0.54) at Pd4. That isn't given as a value, since it's what is left of large parts that cancel, on which our codes have disagreed.", "By Löwdin's projections, Ge's p orbital along the axis of Vzz holds 0.95 electrons, and the two across it 0.94 each on average. These counts move charge from anions to cations, so they compare only between sites with like neighbours, and to about 0.03 electron. In our tests an imbalance of under 0.2 electron followed the gradient poorly.", "At P, a coarser mesh of k-points may change the gradient by up to a quarter, or by 0.04 × 10²¹ V/m² where it is small.", "Where the asymmetry is near 1, Vzz's sign and axis say little."]}, "run_times": {"this_property": ["r²SCAN single point with electric field gradients, 2 runs (11 atoms): 16 s (576 k-points) and 30 s (1,296 k-points) on 16 vCPUs (AMD EPYC).", "r²SCAN single point (11 atoms, 576 k-points): 25 s on 16 vCPUs (AMD EPYC).", "Together these used 19 vCPU-minutes."]}}